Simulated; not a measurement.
{"formula": "Ca2MgO3", "space_group": "P-3m1", "property": "lattice thermal conductivity", "of": {"temperature_K": 300}, "method": {"name": "the phonons' Boltzmann equation with three-phonon, four-phonon and isotope scattering, and wave-like tunnelling between branches, on forces from r²SCAN", "program": "The DFT code, phono3py 4.13 and FourPhonon 1.3, with our own scripts for the force constants", "known_error": "In our test of r²SCAN near 300 K on 44 crystals that are bonded in three dimensions, it lay typically 13% above single crystals' measured values and 50% above polycrystals', and one in ten was off by a factor of 2."}, "notes": ["Ca and Mg are ordered here on sites with like surroundings, over which a real sample may mix them at random. The conductivity is the ordered model's. Scattering by disorder is left out, so the disordered alloy's may be several times lower, above all where it mixes unlike masses.", "The conductivity is a mean over directions, for the perfect lattice as it is at 0 K, whether or not that survives to this temperature.", "The force constants were fitted to the forces in 124 randomly displaced supercells, with Born charges found by perturbation theory with r²SCAN.", "The strongest bonds set the cubic forces' share, which says little of a loosely held atom.", "The carriers' medians are weighted by the heat that each mode carries, and that of the free path needn't be the product of the other two. These medians follow whichever modes still carry the heat, so more scattering can raise them.", "Branches are counted from the lowest at each wavevector.", "The phonons' mesh has 2,023 wavevectors, and a listed mode's share of the heat is that of all its equivalent wavevectors together. The modes nearest Γ also stand for the longer waves that the mesh misses, so their shares, and those of the lowest frequencies, depend on the mesh.", "Tunnelling between branches is in the conductivity, and is left out of the shares of the heat and of the medians.", "The grains' walls are taken to scatter every phonon. The values by axis within one grain have the bulk crystal's tunnelling.", "An element's sites are numbered in the order in which the structure lists them.", "Wavevectors q are in the reciprocal axes of the conventional cell.", "The remaining notes are on the crystal's structure and ground state.", "The gap in r²SCAN is typically 20 to 30% too narrow, by our tests."], "values": {"conductivity_W_per_m_K": 11, "conductivity_by_axis_W_per_m_K": {"a": 10, "b": 10, "c": 12}, "isotopically_pure_conductivity_W_per_m_K": 11, "conductivity_in_100_nm_grains_W_per_m_K": 8.3, "conductivity_by_axis_within_one_100_nm_grain_W_per_m_K": {"a": 8.2, "b": 8.2, "c": 8.4}, "frequency_below_which_heat_is_carried_in_100_nm_grains_cm-1": {"50%": 187, "90%": 334}, "percent_of_heat_by_the_lowest_three_branches_in_100_nm_grains": 46, "lattice_thermal_diffusivity_mm2_per_s": 3.9, "isochoric_heat_capacity_MJ_per_m3_K": 2.76, "heat_carriers": {"median_free_path_nm": 15, "median_speed_km_per_s": 4.5, "median_lifetime_ps": 3.1, "percent_of_heat_capacity_that_carries_half_the_heat": 2.5}, "frequency_below_which_heat_is_carried_cm-1": {"50%": 160, "90%": 293}, "percent_of_heat_by_frequency_cm-1": {"0 to 50": 10, "50 to 100": 23, "100 to 150": 14, "150 to 200": 16, "200 to 250": 16, "250 to 300": 12, "300 to 350": 2, "350 to 400": 3, "over 400": 4}, "percent_of_heat_by_branch": {"1": 10, "2": 25, "3": 20, "4": 9, "5": 7, "6": 6, "7 to 18": 22}, "modes_that_carry_the_most_heat": [{"branch": 2, "at": "q = (1/17, 0, 1/7)", "equivalent_wavevectors": 6, "frequency_cm-1": 47, "speed_km_per_s": 5.0, "lifetime_ps": 58, "percent_of_heat": 3.7}, {"branch": 3, "at": "q = (0, 0, 1/7)", "equivalent_wavevectors": 2, "frequency_cm-1": 52, "speed_km_per_s": 8.7, "lifetime_ps": 41, "percent_of_heat": 2.9}, {"branch": 3, "at": "q = (1/17, 0, 0)", "equivalent_wavevectors": 6, "frequency_cm-1": 56, "speed_km_per_s": 8.1, "lifetime_ps": 13, "percent_of_heat": 2.7}, {"branch": 3, "at": "q = (0, 1/17, 1/7)", "equivalent_wavevectors": 6, "frequency_cm-1": 78, "speed_km_per_s": 8.4, "lifetime_ps": 14, "percent_of_heat": 2.5}, {"branch": 1, "at": "q = (1/17, 0, 1/7)", "equivalent_wavevectors": 6, "frequency_cm-1": 46, "speed_km_per_s": 5.0, "lifetime_ps": 28, "percent_of_heat": 1.8}, {"branch": 2, "at": "q = (0, 1/17, 2/7)", "equivalent_wavevectors": 6, "frequency_cm-1": 72, "speed_km_per_s": 5.2, "lifetime_ps": 31, "percent_of_heat": 1.6}, {"branch": 2, "at": "q = (1/17, 1/17, 0)", "equivalent_wavevectors": 6, "frequency_cm-1": 62, "speed_km_per_s": 5.1, "lifetime_ps": 23, "percent_of_heat": 1.3}, {"branch": 2, "at": "q = (0, 1/17, 1/7)", "equivalent_wavevectors": 6, "frequency_cm-1": 46, "speed_km_per_s": 5.0, "lifetime_ps": 21, "percent_of_heat": 1.3}], "heat_capacity_weighted_anharmonic_linewidth_percent_of_frequency": 2.1, "cubic_forces_at_classical_thermal_displacements_percent_of_harmonic": 13, "four_phonon_percent_of_heat_carrying_phonons_scattering": 12, "tunnelling_percent_of_conductivity": 3}, "structure": {"cell": {"a": 3.257, "c": 7.999}, "sites": [["Ca", "2d", "1/3", "2/3", 0.323], ["Mg", "1a", 0, 0, 0], ["O", "1b", 0, 0, 0.5], ["O", "2d", "1/3", "2/3", 0.8536]], "relaxed_in": "r²SCAN", "starting_structure": "a calculated one from the Open Quantum Materials Database"}, "ground_state": {"method": "r²SCAN", "program": "dft", "energy_above_hull_meV_per_atom": 80, "magnetic_order": "none"}, "notes_on_the_results": {"notes": ["The conductivity would be 17% higher without four-phonon scattering, and 2% lower in the relaxation-time approximation.", "Our own correction for the longest sound waves, which phono3py's mesh samples poorly, gives 7% of the conductivity.", "Tunnelling isn't calculated again for the mean values without four-phonon scattering, with one isotope of each element and in grains, but is held at 0.37 W/(m K).", "By the fitted force constants, the lowest optical mode at Γ is 166 cm⁻¹, moving the atoms mostly perpendicular to c, with 87% of its kinetic energy on Ca and 13% on O (13% on O2); and the lowest mode of the waves that double the cell, at A, is 94 cm⁻¹, moving the atoms mostly perpendicular to c, with 75% of its kinetic energy on Ca and 25% on O (15% on O1 and 10% on O2).", "A separate calculation of its harmonic spectrum, by frozen waves, found no imaginary mode at its own wavevectors."]}, "run_times": {"this_property": ["Drawing of randomly displaced supercells: 1 s on 4 vCPUs (AMD EPYC).", "r²SCAN single point, 128 runs: from 7 s (18 atoms, 16 k-points) to 16 s (30 atoms, 16 k-points) on 4 vCPUs (AMD EPYC), summing to 23 min.", "r²SCAN DFPT permittivity and Born charges with their ground state (6 atoms, 144 k-points, further k-points of its own for the field's response): 7 s on 4 vCPUs (Intel Xeon 6975P-C).", "phono3py and FourPhonon, phonon Boltzmann transport with three-phonon scattering and randomly sampled four-phonon processes, after a fit of force constants to given forces (6 atoms, 2,023 three-phonon q-points): 2.3 min on 16 vCPUs (Intel Xeon).", "Together these used 2.2 vCPU-hours."]}}